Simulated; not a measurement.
{"formula": "C10H16N2S4", "space_group": "P-1", "property": "Bader charges", "method": {"name": "r²SCAN+rVV10, with Bader's analysis of the density", "program": "our DFT code", "known_error": "In our tests on over 100 crystals, our DFT code's and VASP's mean charges of an element differed by 0.01 e in the median, and by about 0.3 e at most, in perchlorates, where our DFT code's match a calculation with all the electrons."}, "notes": ["Sites are numbered by element in the order of the structure's list, and are given only where an element's atoms differ by 0.05 e or more.", "A Bader charge is not an oxidation state: in a salt it's usually smaller, and in an alloy it also counts how the atoms share the space.", "Our own script averages the atoms' charges, and gives any maximum of the density on a bond between two like atoms of a non-metal or metalloid to those atoms.", "The remaining notes are on the crystal's structure and ground state.", "In a crystal of molecules, the gap in r²SCAN+rVV10 was typically 35 to 45% narrower than by G₀W₀ in our tests."], "values": {"mean_charges_e": {"C": 0.16, "H": 0.04, "N": -1.25, "S": 0.08}, "charges_of_unlike_sites_e": {"C1": 0.33, "C2": 0.16, "C3": 0.02, "C4": 0.13, "C5": 0.29, "C6": 0.01, "C7": 0.31, "C8": 0.01, "C9": 0.32, "C10": 0.01, "H1": 0.04, "H2": 0.05, "H3": 0.04, "H4": 0.01, "H5": 0.04, "H6": 0.06, "H7": 0.05, "H8": 0.02, "H9": 0.05, "H10": 0.02, "H11": 0.03, "H12": 0.04, "H13": 0.01, "H14": 0.04, "H15": 0.03, "H16": 0.07, "S1": 0.06, "S2": 0.03, "S3": 0.14, "S4": 0.09}, "mean_basin_volumes_Å3": {"C": 8.5, "H": 6.6, "N": 11.0, "S": 27.0}}, "structure": {"cell": {"a": 8.007, "b": 9.266, "c": 10.286, "alpha": 113.63, "beta": 97.18, "gamma": 107.27}, "sites": [["C", "2i", 0.007, 0.3271, 0.2531], ["C", "2i", 0.0293, 0.0527, 0.2009], ["C", "2i", 0.1551, 0.6196, 0.7351], ["C", "2i", 0.1933, 0.7658, 0.31], ["C", "2i", 0.2733, 0.9228, 0.8341], ["C", "2i", 0.315, 0.7799, 0.8505], ["C", "2i", 0.3867, 0.6366, 0.167], ["C", "2i", 0.4108, 0.3421, 0.6283], ["C", "2i", 0.4494, 0.7278, 0.4313], ["C", "2i", 0.5045, 0.4569, 0.7935], ["H", "2i", 0.0685, 0.3468, 0.1692], ["H", "2i", 0.1149, 0.3896, 0.3564], ["H", "2i", 0.1365, 0.5084, 0.7531], ["H", "2i", 0.1732, 0.5876, 0.6246], ["H", "2i", 0.268, 0.5517, 0.0712], ["H", "2i", 0.3208, 0.9431, 0.745], ["H", "2i", 0.3277, 0.0425, 0.9366], ["H", "2i", 0.3148, 0.7946, 0.9614], ["H", "2i", 0.2869, 0.2375, 0.6098], ["H", "2i", 0.3733, 0.4107, 0.5724], ["H", "2i", 0.3657, 0.6542, 0.477], ["H", "2i", 0.4466, 0.7805, 0.8336], ["H", "2i", 0.4086, 0.4754, 0.8592], ["H", "2i", 0.4026, 0.4181, 0.1865], ["H", "2i", 0.471, 0.738, 0.1463], ["H", "2i", 0.4895, 0.1394, 0.4836], ["N", "2i", 0.0727, 0.8566, 0.7933], ["N", "2i", 0.3306, 0.713, 0.3012], ["S", "2i", 0.1058, 0.163, 0.8363], ["S", "2i", 0.0695, 0.7206, 0.1271], ["S", "2i", 0.1327, 0.8546, 0.4605], ["S", "2i", 0.2527, 0.1241, 0.2299]], "relaxed_in": "r²SCAN+rVV10", "starting_structure": "a measured one from the Crystallography Open Database"}, "ground_state": {"method": "r²SCAN+rVV10", "program": "our DFT code", "energy_above_hull_meV_per_atom": 144, "magnetic_order": "none"}, "notes_on_the_results": {"notes": ["The remaining notes are on the crystal's structure and ground state.", "Its volume ends 8% smaller than in the measured structure from which it began. The calculation leaves out thermal and zero-point expansion."]}, "run_times": {"this_property": ["Our DFT code, r²SCAN+rVV10 single point with Bader charges (64 atoms, 72 k-points): 48 s on 16 vCPUs (Intel Xeon)."]}}